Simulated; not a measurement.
{"material": "amorphous Zr₆₇B₁₉La₁₄", "family": "amorphous metals", "design": {"base": "Zr", "second": "La", "second_percent": 14, "third": "B", "third_percent": 19, "fourth": null, "fourth_percent": 0}, "nominal_atomic_percent": {"B": 19.0, "La": 14.0, "Zr": 67.0}, "method": "One cell of this glass, which learned potentials quenched from the melt and DFT then relaxed. One cell's values scatter about the glass's. So fast a quench leaves more disorder than a real glass has, and the composition may really crystallise or unmix. VASP then calculated the cells in r²SCAN at one k-point, without spin. A cell counts as relaxed if no force is over 0.15 eV/Å. For the moduli, our DFT code relaxed the atoms of this cell further, to a tolerance of 0.01 eV/Å, in r²SCAN at one k-point, at VASP's volume and with spin treated as in VASP. Atoms moved by up to 0.28 Å, so the moduli are of a slightly different structure from the other values'. Our DFT code then relaxed the atoms again under each of six strains, at ±1%. A cell gives no moduli if an atom then moves by over 0.15 Å. One k-point is coarse for a metal, so a finer mesh could move the moduli either way. The moduli are Voigt's averages, an upper bound. Neighbours are counted within the mean of their solid-angle shells (but within 0.4 Å of the sum of their covalent radii for a pair of B or P with B, Si, P or Ge), and their means are over the atoms. The mean bond length averages each kind of bond's median. The formation energy is from the elements' crystals and molecules, whose runs had their own cutoff and k-meshes, with no correction.", "check_against_measurements": {"summary": "Against measurements on amorphous metals, this method's mean error, and its root-mean-square error in a change, were: density 3% high and 9% (31 cases); Young's modulus 9% low and 17% (58 cases, and 2 with no value). Over amorphous materials of all sorts, they were 1% high and 2% for 50 bond lengths, and 1% high and 13% for 53 coordination numbers. No formation energy or thermal conductivity was compared. Magnetisations were compared almost only for alloys rich in Fe, Co and Ni. The spins start parallel, so a dilute alloy can keep a moment here and really be no ferromagnet, as Co₄₅Y₅₅ did, with 0.12 T. Moduli for which DFT relaxed the atoms under strain, as here, weren't compared with measurements. In those that were, a learned potential proposed how the atoms shift, which relaxes them less fully, and so gives stiffer values. So this record's method is probably further below measured moduli, on average, than that comparison shows.", "properties": {"density": {"bar": "missed, with an error in a change of 9%, against a bar of 5.5% and 80% for predicting no change", "least_change_taken_as_resolved": "10%"}, "Young's modulus": {"bar": "unchecked", "least_change_taken_as_resolved": "22%"}}}, "atoms_in_the_cell": {"B": 18, "La": 14, "Zr": 65}, "density_g_per_cm3": 6.324, "youngs_modulus_gpa": 57.811, "mean_coordination": 11.649, "mean_bond_length_angstrom": 3.121, "formation_energy_ev_per_atom": -0.012, "bulk_modulus_gpa": 71.134, "shear_modulus_gpa": 21.183, "failures": [], "structure_from_the_learned_potential": {"cubic_cell_side_angstrom": 12.9, "positions_angstrom": {"B": [[4.461, 2.017, 8.454], [1.551, 2.502, 3.246], [3.372, 6.359, 11.626], [12.876, 8.906, 8.123], [12.008, 4.075, 6.169], [3.985, 4.501, 5.267], [7.934, 0.879, 8.712], [11.645, 8.285, 12.808], [10.536, 1.823, 8.653], [10.529, 4.213, 5.293], [10.634, 6.618, 9.177], [12.168, 12.403, 11.914], [8.994, 2.013, 7.861], [12.141, 8.41, 6.625], [11.144, 2.514, 10.04], [5.587, 4.26, 4.651], [5.036, 10.012, 0.007], [11.134, 10.592, 2.445]], "La": [[6.534, 1.67, 3.031], [2.938, 7.569, 9.072], [7.687, 9.969, 5.505], [7.848, 5.964, 12.66], [8.737, 6.79, 5.596], [7.842, 10.806, 9.486], [9.003, 8.093, 1.847], [9.9, 3.161, 0.479], [7.739, 6.385, 8.987], [1.805, 3.804, 0.478], [4.93, 9.172, 7.261], [1.429, 5.585, 2.981], [5.965, 7.918, 11.167], [6.108, 0.954, 10.951]], "Zr": [[3.277, 4.061, 7.974], [4.944, 6.689, 4.079], [3.758, 1.084, 0.328], [3.1, 11.066, 1.278], [0.562, 10.937, 3.467], [3.105, 8.857, 11.994], [2.679, 6.378, 5.976], [5.642, 8.739, 1.844], [10.731, 12.328, 4.512], [4.367, 5.995, 0.838], [6.001, 3.219, 0.296], [4.781, 4.583, 10.653], [5.628, 12.135, 4.808], [9.732, 7.922, 11.118], [6.926, 4.962, 2.706], [9.967, 5.242, 3.086], [11.544, 5.913, 0.458], [12.735, 2.032, 11.738], [10.045, 0.298, 10.88], [5.421, 12.792, 8.011], [12.588, 7.966, 10.486], [11.408, 4.939, 10.606], [1.268, 7.105, 0.054], [1.573, 3.516, 5.466], [0.312, 10.267, 0.27], [1.346, 8.82, 5.704], [5.534, 5.567, 6.783], [1.827, 10.574, 8.875], [0.115, 3.198, 8.396], [10.193, 4.337, 7.858], [8.661, 11.329, 2.563], [3.258, 0.571, 3.47], [4.593, 11.142, 10.89], [12.128, 6.279, 5.06], [7.889, 0.706, 6.111], [2.353, 1.001, 7.622], [2.412, 8.27, 2.606], [1.633, 5.114, 10.496], [4.015, 9.789, 4.166], [9.884, 12.317, 7.837], [11.729, 10.698, 9.988], [12.561, 0.367, 9.143], [3.943, 3.57, 2.969], [4.836, 2.199, 5.894], [12.781, 6.309, 7.892], [6.656, 2.997, 8.251], [11.219, 12.89, 1.35], [12.526, 11.039, 6.772], [1.023, 0.716, 1.585], [5.759, 11.877, 1.472], [10.882, 9.385, 4.731], [7.426, 10.328, 12.58], [2.783, 11.582, 6.008], [12.119, 3.219, 3.452], [8.734, 2.837, 10.29], [8.267, 0.406, 0.423], [10.985, 1.876, 6.26], [10.347, 8.666, 8.047], [2.826, 2.095, 10.315], [9.446, 1.994, 3.432], [7.996, 3.73, 5.546], [10.386, 10.505, 12.874], [12.121, 8.228, 2.295], [1.693, 12.336, 11.412], [0.578, 0.783, 4.877]]}}, "structure_relaxed_by_dft": {"cubic_cell_side_angstrom": 12.844, "positions_angstrom": {"B": [[4.392, 1.948, 8.322], [1.562, 2.565, 3.264], [3.408, 6.412, 11.566], [12.763, 8.896, 8.073], [12.024, 4.201, 6.213], [3.976, 4.478, 5.272], [7.892, 0.881, 8.663], [11.594, 8.186, 12.703], [10.502, 1.851, 8.616], [10.54, 4.331, 5.336], [10.576, 6.544, 9.172], [12.058, 12.273, 11.783], [8.979, 1.998, 7.8], [12.026, 8.394, 6.571], [11.147, 2.567, 9.976], [5.579, 4.175, 4.686], [4.98, 9.921, 0.011], [11.112, 10.58, 2.355]], "La": [[6.51, 1.526, 3.104], [2.842, 7.736, 8.956], [7.809, 9.965, 5.491], [7.656, 5.913, 12.679], [8.73, 6.749, 5.491], [7.796, 10.727, 9.503], [8.938, 7.983, 1.856], [9.846, 3.16, 0.55], [7.661, 6.1, 9.055], [1.754, 3.724, 0.447], [5.032, 9.058, 6.974], [1.557, 5.514, 2.936], [5.992, 7.997, 11.008], [6.078, 0.94, 10.839]], "Zr": [[3.289, 4.126, 7.953], [4.956, 6.626, 4.081], [3.745, 1.072, 0.344], [3.029, 10.997, 1.244], [0.603, 10.908, 3.468], [3.071, 8.796, 11.951], [2.704, 6.444, 5.894], [5.604, 8.666, 1.882], [10.793, 12.329, 4.41], [4.325, 5.864, 0.829], [5.969, 3.175, 0.316], [4.82, 4.636, 10.63], [5.595, 11.958, 4.796], [9.622, 7.811, 11.125], [6.852, 4.882, 2.72], [9.855, 5.109, 3.103], [11.501, 5.824, 0.614], [12.658, 2.003, 11.71], [9.964, 0.282, 10.844], [5.458, 12.694, 7.924], [12.502, 7.885, 10.402], [11.456, 4.925, 10.634], [1.201, 7.091, 0.089], [1.578, 3.578, 5.487], [0.325, 10.214, 0.142], [1.324, 8.813, 5.778], [5.583, 5.507, 6.756], [1.745, 10.601, 8.881], [0.187, 3.216, 8.424], [10.166, 4.333, 7.844], [8.677, 11.294, 2.546], [3.227, 0.491, 3.473], [4.482, 11.263, 10.962], [12.181, 6.303, 4.899], [7.907, 0.689, 6.046], [2.297, 0.932, 7.637], [2.3, 8.287, 2.625], [1.663, 5.222, 10.484], [3.866, 9.747, 4.093], [9.825, 12.331, 7.822], [11.629, 10.622, 9.863], [12.495, 0.366, 9.107], [3.943, 3.481, 2.984], [4.737, 2.134, 5.89], [12.731, 6.303, 7.833], [6.589, 2.921, 8.2], [11.175, 0.012, 1.253], [12.393, 11.021, 6.771], [0.988, 0.784, 1.679], [5.719, 11.787, 1.46], [10.862, 9.38, 4.66], [7.364, 10.335, 12.544], [2.845, 11.524, 6.098], [12.064, 3.239, 3.433], [8.747, 2.787, 10.2], [8.201, 0.415, 0.419], [11.004, 1.922, 6.235], [10.227, 8.563, 8.023], [2.888, 2.165, 10.232], [9.408, 1.839, 3.391], [7.986, 3.699, 5.548], [10.348, 10.413, 12.738], [12.07, 8.228, 2.239], [1.616, 12.436, 11.397], [0.611, 0.846, 4.825]]}}, "run_times": ["tight r²SCAN relaxation in our DFT code, 6 runs (97 to 103 atoms): 45 to 115 s each on 16 vCPUs (AMD EPYC, Intel Xeon).", "r²SCAN relaxations in our DFT code at a strain of each sign, 18 runs (97 to 103 atoms): 59 to 287 s each on 16 vCPUs (AMD EPYC, Intel Xeon)."]}